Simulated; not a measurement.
{"formula": "CaW2O2(PO4)2", "space_group": "Fddd", "property": "altermagnetism and spin splitting", "method": {"name": "r²SCAN+U (U = 3 eV on W)", "program": "dft", "known_error": "Its classing of a given order agreed with a second analysis for all 137 antiferromagnets in our tests, and r²SCAN overstated the largest splitting by 40% in the one metal that we set against photoemission (Yang et al., arXiv:2405.12575)."}, "notes": ["The remaining notes are on the crystal's structure and ground state.", "The gap in r²SCAN+U may be too narrow, but a U on Mo or W can also open a gap in a crystal that is really a metal.", "The magnetic orders were compared without spin–orbit coupling, which is strong on W, and can change which is lowest.", "r²SCAN+U can choose the wrong magnetic order, or give one to a crystal that really has none."], "caution": "The crystal's structure or ground state is in some doubt; see the notes after the results.", "structure": {"origin_choice": 2, "cell": {"a": 7.49, "b": 12.146, "c": 15.817}, "sites": [["Ca", "8a", 0.125, 0.125, 0.125], ["W", "16d", 0.5, 0.5, 0.5], ["P", "16g", 0.125, 0.125, 0.3289], ["O", "16g", 0.125, 0.125, 0.5403], ["O", "32h", 0.0358, 0.3617, 0.5197], ["O", "32h", 0.1012, 0.0222, 0.8643]], "relaxed_in": "r²SCAN+U (U = 3 eV on W)", "starting_structure": "a calculated one from the Alexandria database"}, "values": {"is_altermagnet": true, "wave_type": "d", "mean_splitting_in_the_top_1_eV_of_filled_states_eV": 0.6, "mean_splitting_in_the_bottom_1_eV_of_empty_states_eV": 0.26, "largest_splitting_in_those_filled_states_eV": 1.516, "is_clearly_below_other_sorts_of_order": true, "best_other_order_less_best_altermagnet_meV_per_magnetic_atom": 1.4}, "ground_state": {"method": "r²SCAN+U", "program": "dft", "energy_above_hull_meV_per_atom": 34, "magnetic_order": "antiferromagnetic"}, "notes_on_the_results": {"notes": ["In the calculated order, spins are parallel out to 3.57 Å, and opposed in all of the W–W pairs at 4.38 Å and in all at 4.99 Å. The real crystal's pattern can be another.", "It is an altermagnet, of d-wave type. No translation or inversion takes one spin's atoms to the other's, but a twofold rotation does. So the two spins' bands are split, with a sign that changes across two surfaces through Γ. Of the orders that were searched, the best that isn't an altermagnet lies 1.4 meV per W higher. That compares the best order of each sort on the structure and k-points of the search's rougher runs, and so leaves out what each gains by relaxing. An order that alternates from cell to cell is no altermagnet. For each of the 4 distinct ways to double the cell, the one that is most like this order was also run, with no atom moved from this order's own relaxed structure. The lowest of those, which alternates across the (001) planes, lies 1.5 meV per W higher. The energy that is given for the best other order counts the lowest of the doubled cells too.", "The splittings leave out spin–orbit coupling, and are between each band and the same band of the other spin at its k-point. A mean splitting is over a mesh of 251 k-points that is skewed to keep off the planes where symmetry allows no splitting. The largest splitting found in the top 1 eV of the filled states is 1.52 eV, between −1.55 and −0.03 eV from the valence top, at a point near k = (0.5, 0.5, 0.17). Bands are paired in order of energy, which understates a splitting where they cross. Here k is in the reciprocal axes of the conventional cell. Spin–orbit coupling can quench or turn the moments of W, so the real order is unsure.", "The remaining notes are on the crystal's structure and ground state.", "The lowest calculated mixture of competing phases rests on the fitted energy of W, with which that metal's compounds are usually off by 0.1 eV for each of its atoms, and seldom by over 0.3. Alloys and other metal-rich compounds of W are left out in r²SCAN+U, and one of them might lower the mixture."]}, "run_times": {"this_property": ["r²SCAN+U single point with band energies (30 atoms, 108 k-points, bands at 125 k-points, spin-polarised): 62 s on 16 vCPUs (AMD EPYC).", "r²SCAN+U single point, 5 runs (spin-polarised): from 15 s (30 atoms, 4×4×4 k-mesh) to 70 s (60 atoms, 32 k-points) on 16 vCPUs (AMD EPYC), summing to 3.0 min.", "Together these used 65 vCPU-minutes."]}}